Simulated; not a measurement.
{"formula": "InGa2UBr8", "space_group": "P2/m", "property": "effective masses", "method": {"name": "r²SCAN+rVV10 without spin–orbit coupling or phonons, as the bare bands' conductivity masses, averaged over each edge's carriers at 300 K", "program": "The DFT code and BoltzTraP2 26.3.1", "known_error": "Our tests don't cover masses that fail their checks, or that are from a gap under 0.1 eV."}, "notes": ["In reality an actinide's 5f bands are much changed by spin–orbit coupling and by correlation, which are left out, so the figures for any edge that is made of them are only a rough guide.", "The remaining notes are on the crystal's structure and ground state.", "A partly filled 5f shell has several states in r²SCAN, and a calculation can end in one that is up to 0.1 eV per atom above the lowest, with another gap and another ranking of the magnetic orders. In our tests, r²SCAN's volumes for metals with moments on uranium ran from 4% too small to 7% too large.", "r²SCAN puts the filled 5f levels of uranium too high and the empty ones too low, so the real gap may be much wider than r²SCAN's, as it was by 1.5 to 2 eV in our tests of three dioxides.", "r²SCAN+rVV10 can choose the wrong magnetic order, or give one to a crystal that really has none."], "caution": "Some of these results are doubtful; see the notes after them.", "structure": {"cell": {"a": 6.668, "b": 8.41, "c": 7.114, "beta": 91.85}, "sites": [["In", "1a", 0, 0, 0], ["Ga", "2l", 0.5, 0.2403, 0.5], ["U", "1b", 0, 0.5, 0], ["Br", "2m", 0.2101, 0, 0.3108], ["Br", "2n", 0.2472, 0.5, 0.3406], ["Br", "4o", 0.2436, 0.2393, 0.8589]], "relaxed_in": "r²SCAN+rVV10", "starting_structure": "a calculated one from the Alexandria database"}, "values": {"electron_mass_mₑ": null, "hole_mass_mₑ": null}, "ground_state": {"method": "r²SCAN+rVV10", "program": "dft", "energy_above_hull_meV_per_atom": 126, "magnetic_order": "ferromagnetic", "kind_of_order_is_decided_in_this_method": false}, "notes_on_the_results": {"notes": ["Carrier masses, by BoltzTraP2 on the DFT code's bands in r²SCAN+rVV10 without spin–orbit coupling, whose gap is 0.08 eV. They are averaged over the carriers in all of a band edge's valleys at 300 K, with one relaxation time. Below, k is in the reciprocal axes of the conventional cell. The figures in these notes are only a guide, and aren't given as values.", "Electrons, whose edge lies at the zone-boundary point k = (0.5, 0, −0.5): 0.38 mₑ along b, 0.93 at 8° from [101] and 2.46 at 12° from [10−1], with a harmonic mean of 0.73. Their density-of-states mass, that of one band with both spins which would hold as many carriers as all their valleys do, is 0.56 mₑ. At the edge's own wavevector, the next band of its spin lies 1.56 eV higher. Among the states within 0.1 eV of the edge, that vertical distance falls to about 1.45 eV. The other spin's edge lies about 0.09 eV higher.", "Holes, whose edge lies at Γ: 5.64 mₑ along b, 19.3 at 20° from the normal to the ab plane and 30.8 at 20° from a, with a harmonic mean of 11.5. Their density-of-states mass, that of one band with both spins which would hold as many carriers as all their valleys do, is 3.96 mₑ. At the edge's own wavevector, the next band of its spin lies 0.11 eV lower. Among the states within 0.1 eV of the edge, that vertical distance falls to zero. The other spin's edge lies about 1.44 eV lower.", "With a gap under 0.1 eV the masses are unsure, since a slight error in the levels could close it, or change a light mass greatly.", "The remaining notes are on the crystal's structure and ground state.", "The crystal's relaxation moved far from the starting structure.", "The crystal's strongest bonds, judged by their lengths, formed layers before its relaxation, and now form a three-dimensional network.", "The ground state's moments on uranium are the spins alone, without the orbital moments that spin–orbit coupling brings. The real moments on uranium, and their order, may be quite different, and in many such metals they vanish.", "The magnetic order is undecided, since the lowest states are too close to rank with confidence."]}, "run_times": {"this_property": ["r²SCAN+rVV10 single point with band energies, 6 runs (12 atoms, 256 k-points, spin-polarised): from 77 s (bands at 191 k-points) to 2.1 min (bands at 52 k-points) on 16 vCPUs, summing to 9.3 min.", "BoltzTraP2, band interpolation and Boltzmann transport (12 atoms, 5 bands, 506 irreducible k-points): 33 s on 4 vCPUs (AMD EPYC).", "Together these used 2.5 vCPU-hours."]}}